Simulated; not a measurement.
{"title": "Selective deposition: H₂ [hydrogen] on what Mo(PhEt)₂ [bis(ethylbenzene)molybdenum] leaves on methylated amorphous SiO₂ (a model of SiOCH), with 2.8 Si–CH₃ and 1.4 OH per nm²", "notation": "A star marks what is bound to the surface. ·H marks a molecule or ligand that has taken up a hydrogen. PhEt is ethylbenzene. ·H₂ marks one that has taken up two. Where an atom is called the face's, it may be the fragment's.", "series": [{"series": "Selective deposition: H₂ [hydrogen] on what Mo(PhEt)₂ [bis(ethylbenzene)molybdenum] leaves on each surface", "what_changes": "the surface"}, {"series": "Selective deposition: H₂ [hydrogen] on what each precursor leaves on methylated amorphous SiO₂ (a model of SiOCH), with 2.8 Si–CH₃ and 1.4 OH per nm²", "what_changes": "the precursor"}, {"series": "Selective deposition: each co-reactant on what Mo(PhEt)₂ [bis(ethylbenzene)molybdenum] leaves on methylated amorphous SiO₂ (a model of SiOCH), with 2.8 Si–CH₃ and 1.4 OH per nm²", "what_changes": "the co-reactant"}], "method": {"slab": "The slab was cut from a glass that the learned potential PET-MAD-S 1.6 quenched from the melt, and that r²SCAN+rVV10 relaxed to zero stress. Its lower part is held, and the cut bonds there are capped with H or OH. That potential chose which silanols to condense, and CH₃ then took the place of four of the six OH that were left. One OH lies in the open, and the other is sheltered, on a Si that also bears a CH₃. r²SCAN+rVV10 relaxed that, and found none of a learned potential's annealed forms lower. It carries the product of the fastest first reaction that was found, O–H* + Mo(PhEt)₂ → O–Mo(PhEt)(PhEt·H)*. For this record DFT relaxed all but the 34 held atoms of the slab's 146 (MoSi₂₉C₂₀H₄₀O₅₆), in a periodic cell of 12.05 by 12.04 Å at 91° (1.45 nm²) that is 30 Å high.", "dft": "Plane-wave PAW DFT, with a cutoff of 540 eV (around which the plane waves fade out), the Γ point alone, Gaussian smearing of 0.01 eV and a dipole correction. Each gas is one molecule in a box, at the same cutoff. Structures were converged on r²SCAN+rVV10's own forces, to 0.03 eV/Å unless a doubt says otherwise, by our optimiser, in which a learned potential only chooses the next point. Each energy is then a single point with a search for lower electronic states, magnetic ones included. The values in HSE06-D3(BJ), optB88-vdW, rev-vdW-DF2 and ωB97M-V are such single points on r²SCAN+rVV10's structures, and not those methods' own minima or saddles. ωB97M-V was run only where r²SCAN+rVV10 gives the slab a gap of over 1.2 eV in all the states concerned.", "search_for_poses": "The bound state is the lowest unreacted one that the searches for reactions met, so only places near the reacting sites were tried.", "search_for_reactions": "The sorts of reaction were chosen by rule, from the molecule's groups and the face's sites. Each was searched with the potential PET-MAD (PET-MAD-S 1.6, learned from r²SCAN without spin), with D3(BJ) added, from many docked starts at a few sites of each kind, by climbing from half-made bonds and by driving them. A second search with a learned potential proposed further paths. DFT followed the likeliest paths of the likeliest sorts, going by their tops and by how firmly their products are held. A product is its own path's, and a lower one may lie at another site. A saddle has a negative curvature in DFT, and was followed down on both sides. No barrier was searched for between the gas, the bound state and a path's own start. A lower path, or another reaction altogether, may exist.", "warnings": "The optimiser's points go through the program's interface for dynamics, which can warn of a trajectory's energy whenever the search jumps to an unrelated structure. A real change of electronic state at a given structure shows against its single point, and is then listed as a doubt.", "states": "All of these are r²SCAN+rVV10's, unless a key names another method. An atom's number is its place in the cell, and a bonded neighbour is any atom within about 1.3 times the sum of the covalent radii, which at a saddle can be a mere contact. Energies count from the surface before the step, with any arriving gas far away. An imaginary wavenumber is from DFT's curvature along a direction that the optimiser's model gave, so its size is a lower limit. Atoms' moments are Hirshfeld's. A slab's gap and edges are those of the whole thin slab at its k-points, surface states and underside included, so they aren't the material's own. Where a molecule has no bound empty level, its LUMO is a state of its box. The dipole is the whole cell's, and is positive where its positive end is on top. Lists of vibrations hold the other atoms still, and so can give a smaller imaginary one. Positions are those of the molecule and the atoms that hold it, with the vacuum along +z."}, "known_errors": ["This method's transition states missed our check against measurements: r²SCAN+rVV10 put 18 of 19, mostly of small molecules on silicon and metals, lower against the gas than experiments do, and was off by 0.38 eV on average (76% of their mean size, or 3.7 decades in a rate at 250 °C), and rev-vdW-DF2 by 0.30 eV (59%). A second check judged r²SCAN+rVV10's mean errors by pass marks that we fixed beforehand. Its measurements are mostly of small molecules, and its desorptions mostly of weakly bound ones, near 200 K. The 55 free-energy barriers to desorption from metals were 22% off, mostly too high, which passes, but is no better than guessing one value for all (rev-vdW-DF2 was 30% off, mostly too low, and misses). Without Au and Ag r²SCAN+rVV10's error is 32%, which would miss. The 31 on bare oxides and graphite were 18% off, which passes (rev-vdW-DF2 was 29% off, and misses). The 20 prefactors of desorption were 1.5 decades off, mostly too high, which only just passes, but is no better than guessing one value for all. The 16 free-energy barriers to a first reaction on metals were 26% off, mostly too low, which misses (rev-vdW-DF2 was 26% off, mostly too low, and misses). The 14 free-energy barriers to a layer's decomposition on metals were 51% off, mostly too high, which misses, and is no better than guessing one value for all (rev-vdW-DF2 was 50% off, and misses). The worst was four times too high, in a perfect layer that left its fragments no free site, and 3 more layers gave no value. The 10 chances that a precursor reacts at a collision were 4.2 decades off, too high in 8, which misses, and is no better than guessing one value for all (rev-vdW-DF2 was 4.0 decades off, too high in 8, and misses). About half of those references are our estimates from the dose that saturates a face, whereas the calculation is for its best site. The 12 chances that H₂ or CH₄ reacts at a collision with a metal were 1.6 decades off, too high in 12, which passes (rev-vdW-DF2 was 1.0 decades off, too high in 10, and passes). The 43 full layers' densities were 27% off, which misses. On metals the outcome was right for 42 of 43 molecules that react on heating, and 18 of 27 that leave whole, which misses. Another 5 of its slowest cases hadn't ended. No rate was checked for a precursor of Mo, Ru or Hf, on a native oxide, or for any precursor on a layer.", "In r²SCAN+rVV10, 39 bound states moved by 0.02 eV on average (1% of the binding), and by 0.2 eV at most. The tops of 34 fastest reactions moved by 0.11 eV (11% of the barrier): four were lower by 0.1 to 0.5 eV, and three were higher, the worst by 0.8 and 1.2 eV. Once a slower reaction's top fell by 0.5 eV, which made it the fastest. Both searches share their potentials and their rules for sites, so they can miss the same path.", "Outside the rates, energies are electronic ones, extrapolated to no smearing, with no zero-point, thermal or entropy terms and no spin–orbit coupling. They hold for this slab and coverage, and the slab's size wasn't varied for this case.", "The face is one ideal slab, without steps, defects or impurities other than any that its description names, and it carries one such molecule in each cell.", "These are calculated steps on ideal slabs, and no forecast of whether or where a film grows, even where the methods agree. A rule that we built on such steps called 22 of 50 published cases of selective deposition rightly (44%), where always saying “no selectivity” gets 25.", "The SiOCH slab may not be in its lowest form. "], "doubts": ["This is one patch of 1.5 nm² of one glass, whose sites differ from each other and from other patches'. It has strained small rings, and hollows about 5 Å deep. Its methyls are all on top, where a real low-k film also has them inside, and often pores.", "The fragment is taken as given. By r²SCAN+rVV10 at 250 °C and 10 Pa it forms at 10^-7.6 s⁻¹ for each site, and falls back at 10^3.4 s⁻¹. That first reaction has doubts of its own."], "binding": {"value": {"quantity": "adsorption energy, which is negative where it binds. With its sign turned it's the barrier to desorption, if none lies in the way of adsorption", "eV": {"r²SCAN+rVV10": -0.08, "HSE06-D3(BJ)": -0.09, "optB88-vdW": -0.1, "rev-vdW-DF2": -0.08, "ωB97M-V": -0.09}, "agreement": "The slab's 5 methods with dispersion agree on the sign, and span 0.02 eV, about a value near zero."}, "held_by": "no bond or hydrogen bond, going by distances", "shortest_distances_Å": {"its H to the face's H": 2.38}, "states": {"the surface alone": {"bonded_neighbours_Å": {"Mo110": "O106 2.11, 11 C at 2.23 to 2.45", "H125": "C115 1.08"}, "bader_charges_e": {"Mo110": 1.44, "H125": 0.03}, "gap_eV": {"r²SCAN+rVV10": 2.43, "HSE06-D3(BJ)": 3.24}, "band_edges_from_the_vacuum_eV": {"r²SCAN+rVV10": {"highest_filled": -3.77, "lowest_empty": -1.34}, "HSE06-D3(BJ)": {"highest_filled": -4.23, "lowest_empty": -0.98}}, "dipole_e_Å": 0.5}, "the free molecule": {"bonded_neighbours_Å": {"H147": "H148 0.74", "H148": "H147 0.74"}, "bader_charges_e": {"H147": 0.0, "H148": 0.0}, "homo_lumo_gap_eV": {"r²SCAN+rVV10": 10.91, "HSE06-D3(BJ)": 11.49}}, "the bound molecule": {"bonded_neighbours_Å": {"Mo110": "O106 2.10, 11 C at 2.23 to 2.46", "H125": "C115 1.08", "H147": "H148 0.75", "H148": "H147 0.75"}, "bader_charges_e": {"Mo110": 1.44, "H125": 0.03, "H147": -0.02, "H148": 0.02, "sum over the atoms from the gas": -0.01}, "gap_eV": {"r²SCAN+rVV10": 2.44, "HSE06-D3(BJ)": 3.25}, "dipole_e_Å": 0.48}}, "vibrations": {"method": "r²SCAN+rVV10, harmonic, with imaginary wavenumbers written as negative", "moving_atoms": "H2", "zero_point_energy_less_the_reactants_eV": 0.06, "wavenumbers_per_cm": [4355, 319, 262, 161, 151, 87]}, "positions_Å": "Mo110 11.96 0.20 17.69; C115 13.20 2.31 17.45; H125 12.66 3.24 17.54; H147 10.62 3.81 19.47; H148 10.80 3.24 19.02"}, "reactions": [{"sort": "transfer of its hydrogen to the fragment's PhEt·H", "equation": "Mo(PhEt)(PhEt·H)* + H₂ → MoH(PhEt)* + PhEt·H₂", "reacting_bonds": {"where_the_path's_search_began": "with its hydrogen going to a CH bonded to two C and one Mo", "bonds_to_form": ["H148–C117", "Mo110–H147"], "bonds_to_break": ["H147–H148"], "bonds_free_to_break_or_stay": ["Mo110–C117"]}, "outcome": "Two saddles were found on the path.", "values": [{"quantity": "barrier, from the bound molecule to the highest saddle", "eV": {"r²SCAN+rVV10": 0.89, "HSE06-D3(BJ)": 0.96, "optB88-vdW": 0.98, "rev-vdW-DF2": 0.92, "ωB97M-V": 1.22}, "agreement": "The slab's 5 methods with dispersion span 0.33 eV, or 37% of r²SCAN+rVV10's value."}, {"quantity": "energy of the highest saddle, from the reactants apart", "eV": {"r²SCAN+rVV10": 0.82, "HSE06-D3(BJ)": 0.87, "optB88-vdW": 0.88, "rev-vdW-DF2": 0.84, "ωB97M-V": 1.13}, "agreement": "The slab's 5 methods with dispersion agree on the sign, and span 0.31 eV, or 38% of r²SCAN+rVV10's value."}, {"quantity": "reaction energy with all the products on the surface, from the reactants apart", "eV": {"r²SCAN+rVV10": 0.56, "HSE06-D3(BJ)": 0.53, "optB88-vdW": 0.6, "rev-vdW-DF2": 0.61, "ωB97M-V": 0.74}, "agreement": "The slab's 5 methods with dispersion agree on the sign, and span 0.21 eV, or 37% of r²SCAN+rVV10's value."}, {"quantity": "reaction energy with the by-product in the gas, from the reactants apart", "eV": {"r²SCAN+rVV10": 1.13, "HSE06-D3(BJ)": 0.99, "optB88-vdW": 1.22, "rev-vdW-DF2": 1.1, "ωB97M-V": 1.07}, "agreement": "The slab's 5 methods with dispersion agree on the sign, and span 0.23 eV, or 20% of r²SCAN+rVV10's value."}, {"quantity": "desorption energy of the by-product, which includes the surface's relaxation afterwards, with no barrier searched for", "eV": {"r²SCAN+rVV10": 0.57, "HSE06-D3(BJ)": 0.46, "optB88-vdW": 0.63, "rev-vdW-DF2": 0.49, "ωB97M-V": 0.33}, "agreement": "The slab's 5 methods with dispersion agree on the sign, and span 0.30 eV, or 53% of r²SCAN+rVV10's value."}], "states": [{"state": "the path's start", "is": "a minimum", "energy_eV": 0.13, "lengths_Å": {"H148–C117": 3.37, "Mo110–H147": 4.18, "H147–H148": 0.75, "Mo110–C117": 2.45}}, {"state": "saddle 1", "is": "a saddle", "energy_eV": 0.81, "lengths_Å": {"H148–C117": 2.52, "Mo110–H147": 2.41, "H147–H148": 0.75, "Mo110–C117": 2.29}, "angles_deg": {"H147–H148–C117": 112, "Mo110–C117–H148": 57, "H148–H147–Mo110": 73, "C117–Mo110–H147": 76}, "imaginary_wavenumber_per_cm": 102, "bonded_neighbours_Å": {"Mo110": "O106 2.11, 9 C at 2.20 to 2.41", "C117": "H127 1.09, C118 1.42, C116 1.50, Mo110 2.29", "H147": "H148 0.75", "H148": "H147 0.75"}, "bader_charges_e": {"Mo110": 1.5, "C117": -0.16, "H147": 0.02, "H148": -0.02}, "gap_eV": {"r²SCAN+rVV10": 1.64, "HSE06-D3(BJ)": 2.42}, "dipole_e_Å": 0.41, "other_bonds_since_the_reactants": "Mo110–C114 and Mo110–C115 parted"}, {"state": "intermediate 1", "is": "a minimum", "energy_eV": 0.72, "lengths_Å": {"H148–C117": 2.3, "Mo110–H147": 1.93, "H147–H148": 0.81, "Mo110–C117": 2.29}, "other_bonds_since_the_reactants": "Mo110–H148 formed, and Mo110–C114 and Mo110–C115 parted"}, {"state": "saddle 2", "is": "a saddle", "energy_eV": 0.82, "lengths_Å": {"H148–C117": 1.51, "Mo110–H147": 1.78, "H147–H148": 1.0, "Mo110–C117": 2.34}, "angles_deg": {"H147–H148–C117": 161, "Mo110–C117–H148": 51, "H148–H147–Mo110": 76, "C117–Mo110–H147": 72}, "imaginary_wavenumber_per_cm": 687, "bonded_neighbours_Å": {"Mo110": "H147 1.78, H148 1.82, O106 2.14, 9 C at 2.20 to 2.51", "C117": "H127 1.09, C118 1.45, C116 1.51, Mo110 2.34", "H147": "H148 1.00, Mo110 1.78", "H148": "H147 1.00, Mo110 1.82"}, "bader_charges_e": {"Mo110": 1.47, "C117": -0.16, "H147": -0.17, "H148": 0.09}, "gap_eV": {"r²SCAN+rVV10": 1.91, "HSE06-D3(BJ)": 2.58}, "dipole_e_Å": 0.39, "other_bonds_since_the_reactants": "Mo110–C114 and Mo110–C115 parted"}, {"state": "the path's end", "is": "a minimum", "energy_eV": 0.56, "lengths_Å": {"H148–C117": 1.15, "Mo110–H147": 1.69, "H147–H148": 1.8, "Mo110–C117": 2.53}, "bonded_neighbours_Å": {"Mo110": "H147 1.69, H148 2.03, O106 2.09, 9 C at 2.18 to 2.53", "C117": "H127 1.09, H148 1.15, C118 1.50, C116 1.54, Mo110 2.53", "H147": "Mo110 1.69", "H148": "C117 1.15, Mo110 2.03"}, "bader_charges_e": {"Mo110": 1.54, "C117": -0.01, "H147": -0.22, "H148": -0.02}, "gap_eV": {"r²SCAN+rVV10": 2.03, "HSE06-D3(BJ)": 2.82}, "dipole_e_Å": 0.41, "other_bonds_since_the_reactants": "Mo110–H148 formed, and Mo110–C114 and Mo110–C115 parted"}, {"state": "the surface after the step", "is": "a minimum", "lengths_Å": {"Mo110–H147": 1.7}, "bonded_neighbours_Å": {"Mo110": "H147 1.70, O106 1.89, C133 2.19, C135 2.20, C132 2.23, C136 2.25, C134 2.27, C131 2.36", "H147": "Mo110 1.70"}, "bader_charges_e": {"Mo110": 1.41, "H147": -0.3}, "gap_eV": {"r²SCAN+rVV10": 1.49, "HSE06-D3(BJ)": 2.46}, "band_edges_from_the_vacuum_eV": {"r²SCAN+rVV10": {"highest_filled": -3.93, "lowest_empty": -2.45}, "HSE06-D3(BJ)": {"highest_filled": -4.35, "lowest_empty": -1.89}}, "dipole_e_Å": 0.02}, {"state": "the leaving gas", "is": "a molecule of C₈H₁₂", "lengths_Å": {"H148–C117": 1.1}, "bonded_neighbours_Å": {"C117": "H127 1.09, H148 1.10, C118 1.50, C116 1.53", "H148": "C117 1.10"}, "bader_charges_e": {"C117": 0.07, "H148": -0.01}, "homo_lumo_gap_eV": {"r²SCAN+rVV10": 3.76, "HSE06-D3(BJ)": 4.6}}], "vibrations_at_its_top": {"method": "r²SCAN+rVV10, harmonic, with imaginary wavenumbers written as negative", "moving_atoms": "C8H13", "zero_point_energy_less_the_reactants_eV": 0.11, "wavenumbers_per_cm": [3172, 3153, 3132, 3103, 3100, 3093, 3079, 3056, 3019, 3003, 2963, 1909, 1865, 1649, 1499, 1486, 1480, 1456, 1432, 1421, 1394, 1387, 1335, 1324, 1322, 1268, 1216, 1189, 1176, 1160, 1115, 1084, 1062, 1059, 985, 975, 964, 955, 929, 875, 869, 825, 809, 739, 721, 645, 637, 568, 522, 508, 395, 367, 352, 229, 223, 181, 143, 138, 125, 92, 77, 44, -691]}, "positions_Å": {"saddle 2": "H107 13.93 0.77 15.07; Mo110 11.66 -0.31 17.59; C111 14.15 2.78 20.49; C112 12.89 2.01 20.06; C113 13.03 1.52 18.64; C114 13.10 2.54 17.62; C115 13.69 2.35 16.44; C116 14.26 1.03 16.07; C117 13.92 -0.08 17.04; C118 13.62 0.24 18.42; H119 14.06 3.12 21.53; H120 15.03 2.14 20.42; H121 14.31 3.65 19.86; H122 12.02 2.66 20.16; H123 12.75 1.16 20.74; H124 12.64 3.49 17.86; H125 13.73 3.14 15.69; H126 15.36 1.10 16.00; H127 14.56 -0.96 16.93; H128 14.04 -0.34 19.24; H147 12.01 -1.44 16.25; H148 12.87 -0.96 16.41", "the surface after the step": "Mo110 12.77 0.95 16.90; H147 13.07 -0.71 16.63"}}, {"sort": "scission of its H–H bond across the fragment's bond to the face", "equation": "Mo(PhEt)(PhEt·H)* + H₂ → MoH(PhEt)(PhEt·H)* + H*, with that H on an atom that held the fragment, and then MoC₁₆H₂₂ leaves to the gas", "reacting_bonds": {"where_the_path's_search_began": "with its hydrogen going to an O atom bonded to one Mo and one Si", "bonds_to_form": ["H148–O106", "Mo110–H147"], "bonds_to_break": ["H147–H148"], "bonds_free_to_break_or_stay": ["Mo110–O106"]}, "outcome": "Two saddles were found on the path. The by-product was then taken away and the rest relaxed by DFT, with no saddle for its leaving searched for.", "doubts": ["Some of these results are doubtful; see the notes after them."], "values": [{"quantity": "barrier, from the bound molecule to the highest saddle", "eV": {"r²SCAN+rVV10": 1.11, "HSE06-D3(BJ)": 1.12, "optB88-vdW": 1.17, "rev-vdW-DF2": 1.12, "ωB97M-V": 1.39}, "agreement": "The slab's 5 methods with dispersion span 0.28 eV, or 25% of r²SCAN+rVV10's value."}, {"quantity": "energy of the highest saddle, from the reactants apart", "eV": {"r²SCAN+rVV10": 1.03, "HSE06-D3(BJ)": 1.03, "optB88-vdW": 1.07, "rev-vdW-DF2": 1.04, "ωB97M-V": 1.3}, "agreement": "The slab's 5 methods with dispersion agree on the sign, and span 0.27 eV, or 26% of r²SCAN+rVV10's value."}, {"quantity": "reaction energy with all the products on the surface, from the reactants apart", "eV": {"r²SCAN+rVV10": -0.18, "HSE06-D3(BJ)": -0.37, "optB88-vdW": -0.12, "rev-vdW-DF2": -0.2, "ωB97M-V": -0.22}, "agreement": "The slab's 5 methods with dispersion agree on the sign, and span 0.25 eV, or 139% of r²SCAN+rVV10's value."}, {"quantity": "reaction energy with the by-product in the gas, from the reactants apart", "eV": {"r²SCAN+rVV10": 0.74, "HSE06-D3(BJ)": 0.7, "optB88-vdW": 1.11, "rev-vdW-DF2": 0.68, "ωB97M-V": 0.81}, "agreement": "The slab's 5 methods with dispersion agree on the sign, and span 0.43 eV, or 58% of r²SCAN+rVV10's value."}, {"quantity": "desorption energy of the by-product, which includes the surface's relaxation afterwards, with no barrier searched for", "eV": {"r²SCAN+rVV10": 0.92, "HSE06-D3(BJ)": 1.07, "optB88-vdW": 1.23, "rev-vdW-DF2": 0.88, "ωB97M-V": 1.03}, "agreement": "The slab's 5 methods with dispersion agree on the sign, and span 0.35 eV, or 38% of r²SCAN+rVV10's value."}], "states": [{"state": "saddle 2", "is": "a saddle", "energy_eV": 1.03, "lengths_Å": {"H148–O106": 1.33, "Mo110–H147": 1.86, "H147–H148": 0.96, "Mo110–O106": 2.4}, "angles_deg": {"H147–H148–O106": 161, "Mo110–O106–H148": 55, "H148–H147–Mo110": 81, "O106–Mo110–H147": 62}, "imaginary_wavenumber_per_cm": 719, "bonded_neighbours_Å": {"O106": "Si71 1.59, Mo110 2.40", "Mo110": "H147 1.86, H148 1.96, 9 C at 2.22 to 2.42, O106 2.40", "H147": "H148 0.96, Mo110 1.86", "H148": "H147 0.96, Mo110 1.96"}, "bader_charges_e": {"O106": -1.48, "Mo110": 1.38, "H147": -0.31, "H148": 0.34, "sum over the atoms from the gas": 0.03}, "gap_eV": {"r²SCAN+rVV10": 2.12, "HSE06-D3(BJ)": 2.84}, "dipole_e_Å": 0.3, "other_bonds_since_the_reactants": "Mo110–C117 and Mo110–C118 parted"}, {"state": "the path's end", "is": "a minimum", "energy_eV": -0.18, "lengths_Å": {"H148–O106": 0.98, "Mo110–H147": 1.73, "H147–H148": 1.72, "Mo110–O106": 3.55}, "bonded_neighbours_Å": {"O106": "H148 0.98, Si71 1.59", "Mo110": "H147 1.73, 11 C at 2.27 to 2.35", "H147": "Mo110 1.73", "H148": "O106 0.98"}, "bader_charges_e": {"O106": -1.5, "Mo110": 1.24, "H147": -0.36, "H148": 0.63, "sum over the atoms from the gas": 0.27}, "gap_eV": {"r²SCAN+rVV10": 2.46, "HSE06-D3(BJ)": 3.25}, "dipole_e_Å": 0.21}, {"state": "the product without its by-product", "bonded_neighbours_Å": {"O106": "H148 0.96, Si71 1.62", "H148": "O106 0.96"}, "bader_charges_e": {"O106": -1.43, "H148": 0.6}, "gap_eV": {"r²SCAN+rVV10": 6.37, "HSE06-D3(BJ)": 7.38}, "dipole_e_Å": -0.05}], "notes_on_the_results": {"doubts": ["Its by-product was taken away and the rest relaxed. A short scan of any bond that held it met nothing harder than the reaction itself, but no saddle was searched for, so the rate is an upper limit."]}}, {"sort": "displacement of the fragment's PhEt", "equation": "Mo(PhEt)(PhEt·H)* + H₂ → Mo(PhEt·H)(H₂)* + PhEt, with the co-reactant's H–H bond parted", "outcome": "All the structures that it had calculated, on any proposed path, were then linked to their near neighbours. The top that is given is the highest structure on the lowest such chain from the whole molecule to a product of this sort, perhaps at another site. That product is the one given on the surface. The products apart are the first search's, at the same site. Any doubts or notes on a saddle or a path are the first search's.", "doubts": ["Its top is the highest structure on the lowest way through all that DFT's search calculated, and may be no true saddle.", "Some of these results are doubtful; see the notes after them."], "values": [{"quantity": "barrier, from the bound molecule to the approximate top", "eV": {"r²SCAN+rVV10": 1.11, "HSE06-D3(BJ)": 1.01, "optB88-vdW": 1.15, "rev-vdW-DF2": 1.29}, "agreement": "The slab's 4 methods with dispersion span 0.28 eV, or 25% of r²SCAN+rVV10's value."}, {"quantity": "energy of the approximate top, from the reactants apart", "eV": {"r²SCAN+rVV10": 1.04, "HSE06-D3(BJ)": 0.92, "optB88-vdW": 1.05, "rev-vdW-DF2": 1.21}, "agreement": "The slab's 4 methods with dispersion agree on the sign, and span 0.29 eV, or 28% of r²SCAN+rVV10's value."}, {"quantity": "reaction energy with all the products on the surface, from the reactants apart", "eV": {"r²SCAN+rVV10": 0.03, "HSE06-D3(BJ)": -0.06, "optB88-vdW": -0.1, "rev-vdW-DF2": 0.1, "ωB97M-V": 0.08}, "agreement": "The slab's 5 methods with dispersion disagree on the sign, and span 0.20 eV."}, {"quantity": "reaction energy with the by-product in the gas, from the reactants apart", "eV": {"r²SCAN+rVV10": 0.56, "HSE06-D3(BJ)": 0.54, "optB88-vdW": 0.64, "rev-vdW-DF2": 0.54, "ωB97M-V": 0.73}, "agreement": "The slab's 5 methods with dispersion agree on the sign, and span 0.19 eV, or 34% of r²SCAN+rVV10's value."}, {"quantity": "desorption energy of the by-product, which includes the surface's relaxation afterwards, with no barrier searched for", "eV": {"r²SCAN+rVV10": 0.53, "HSE06-D3(BJ)": 0.6, "optB88-vdW": 0.74, "rev-vdW-DF2": 0.44, "ωB97M-V": 0.65}, "agreement": "The slab's 5 methods with dispersion agree on the sign, and span 0.30 eV, or 57% of r²SCAN+rVV10's value."}], "notes": ["Where two minima follow each other on the path, the saddle between them wasn't located. They can differ in conformation or in bonding.", "In optB88-vdW the atoms' moments differ much from r²SCAN+rVV10's in the approximate top.", "In rev-vdW-DF2 the atoms' moments differ much from r²SCAN+rVV10's in the approximate top."], "states": [{"state": "the approximate top", "lengths_Å": {"Mo110–H148": 2.39, "Mo110–C131": 3.43, "Mo110–C132": 2.58, "Mo110–C133": 2.61, "Mo110–C134": 3.41, "Mo110–C135": 4.02, "Mo110–C136": 4.03, "Mo110–H147": 2.34, "H147–H148": 0.78}, "bonded_neighbours_Å": {"Mo110": "O106 1.90, C115 2.17, C117 2.19, C118 2.22, C114 2.24, C113 2.34, C132 2.58, C133 2.61", "C131": "C136 1.38, C132 1.42, C130 1.50", "C132": "H142 1.09, C133 1.42, C131 1.42, Mo110 2.58", "C133": "H143 1.07, C134 1.41, C132 1.42, Mo110 2.61", "C134": "H144 1.08, C135 1.38, C133 1.41", "C135": "H145 1.08, C134 1.38, C136 1.40", "C136": "H146 1.08, C131 1.38, C135 1.40", "H147": "H148 0.78", "H148": "H147 0.78"}, "bader_charges_e": {"Mo110": 1.48, "C131": -0.01, "C132": -0.13, "C133": -0.09, "C134": 0.0, "C135": 0.0, "C136": -0.02, "H147": 0.01, "H148": -0.03}, "moments_muB": {"cell": 2.0, "Mo110": 1.56}, "gap_eV": {"r²SCAN+rVV10": 0.94, "HSE06-D3(BJ)": 1.95}, "dipole_e_Å": 0.17}, {"state": "the surface after the step", "is": "a minimum", "lengths_Å": {"Mo110–H148": 1.67, "Mo110–H147": 1.67, "H147–H148": 2.22}, "bonded_neighbours_Å": {"Mo110": "H147 1.67, H148 1.67, O106 1.89, C115 2.19, C114 2.24, C117 2.26, C118 2.33, C113 2.37", "H147": "Mo110 1.67", "H148": "Mo110 1.67"}, "bader_charges_e": {"Mo110": 1.59, "H147": -0.28, "H148": -0.27}, "gap_eV": {"r²SCAN+rVV10": 2.55, "HSE06-D3(BJ)": 3.57}, "band_edges_from_the_vacuum_eV": {"r²SCAN+rVV10": {"highest_filled": -4.81, "lowest_empty": -2.26}, "HSE06-D3(BJ)": {"highest_filled": -5.33, "lowest_empty": -1.76}}, "dipole_e_Å": 0.11}, {"state": "the products together on the surface", "bonded_neighbours_Å": {"Mo110": "H148 1.67, H147 1.67, O106 1.90, C115 2.22, C117 2.25, C114 2.27, C118 2.29, C113 2.37", "C131": "C136 1.39, C132 1.40, C130 1.51", "C132": "H142 1.08, C133 1.39, C131 1.40", "C133": "H143 1.08, C132 1.39, C134 1.39", "C134": "H144 1.08, C135 1.39, C133 1.39", "C135": "H145 1.08, C134 1.39, C136 1.39", "C136": "H146 1.08, C135 1.39, C131 1.39", "H147": "Mo110 1.67", "H148": "Mo110 1.67"}, "bader_charges_e": {"Mo110": 1.58, "C131": 0.0, "C132": -0.03, "C133": -0.04, "C134": -0.01, "C135": -0.01, "C136": -0.02, "H147": -0.27, "H148": -0.27}, "gap_eV": {"r²SCAN+rVV10": 2.56, "HSE06-D3(BJ)": 3.57}, "dipole_e_Å": 0.06}], "notes_on_the_results": {"doubts": ["The total spin changes on its way, and that crossing wasn't calculated.", "The single point of the approximate top, whose energy is the one used, lies 0.23 eV below the run that made its structure, so the two are probably in different electronic states."]}}], "rates": {"about": "Rates are by transition-state theory, from each named method's energies on r²SCAN+rVV10's structures, with a value for each temperature. The spread is the range of the methods' logarithms. rev-vdW-DF2 and optB88-vdW are close kin, so their agreement shows little. Gases are ideal, with their translation, rigid rotation, symmetry number and spin. Calculated vibrations are r²SCAN+rVV10's harmonic ones, of the whole molecule and of the surface's light atoms that it engages. A small imaginary one counts as real, and any under 50 cm⁻¹ is raised to that. Estimated vibrations come from a rule of ours, which turns a gas's rigid motions into soft vibrations and is fitted to calculated ones, so their prefactors are only typical ones. On 919 calculated states, most of them outside that fit, it misses the free energy's thermal part by 12% on average (about 13-fold in a rate at 280 °C), and by far more with bulky ligands, so it's shifted to match a like calculated state where there is one. Where H₂ meets a precursor's fragment, the estimate for a top or an added product is instead the median of the like calculated ones, which misses those by 7% on average. Every site is taken to cover 0.2 nm², to match the calculated one, to ignore its neighbours and to trap each molecule that strikes it while it's empty. Desorption follows from that by detailed balance. “At once” marks a constant over kT/h, about 10¹³ s⁻¹, where this theory fails and no spread is given. A reaction's rate is how fast an unreacted site is converted for good, if that were its only reaction. A product can fall back until its by-product leaves, or until a further step uses it up, which is assumed to take a second. Only the time that a site spends unreacted is counted, so a rate can exceed that step's. The rate includes the wait for a molecule, so it can't exceed the collisions, and methods that all reach that limit may still differ on the barrier. Tunnelling, other conformers and a weakly bound molecule's free gliding are left out, so the spread isn't the whole error. These are single steps on an ideal face, and not rates of growth.", "celsius": [150, 250, 350, 450], "gas_pressure_Pa": 10, "log10_collisions_with_a_site_per_second": [5.3, 5.2, 5.2, 5.1], "the_whole_molecule": {"vibrations": "calculated", "entropy_of_adsorption_J_per_mol_K_at_250_C_and_1_bar": -75, "desorption": {"log10_rate_constant_per_second": {"r²SCAN+rVV10": ["at once", "at once", 13.0, 13.0], "rev-vdW-DF2": ["at once", "at once", 13.0, 13.0], "optB88-vdW": [12.8, 12.8, 12.8, 12.8], "HSE06-D3(BJ)": [12.9, 12.9, 12.9, 12.9], "ωB97M-V": [12.9, 12.9, 12.9, 12.8], "spread": [null, null, 0.2, 0.2]}}, "log10_share_of_sites_taken_if_it_did_not_react": {"r²SCAN+rVV10": [-7.8, -7.8, -7.8, -7.8], "rev-vdW-DF2": [-7.8, -7.8, -7.8, -7.8], "optB88-vdW": [-7.5, -7.6, -7.6, -7.7], "HSE06-D3(BJ)": [-7.6, -7.7, -7.7, -7.7], "ωB97M-V": [-7.6, -7.7, -7.7, -7.7], "spread": [0.3, 0.2, 0.2, 0.1]}}, "reactions": [{"equation": "Mo(PhEt)(PhEt·H)* + H₂ → MoH(PhEt)* + PhEt·H₂", "vibrations": "calculated", "over_its_transition_state_from_the_bound_molecule": {"log10_prefactor_per_second_at_250_C": 10.3, "arrhenius_activation_energy_eV_at_250_C": {"r²SCAN+rVV10": 0.86, "rev-vdW-DF2": 0.88, "optB88-vdW": 0.95, "HSE06-D3(BJ)": 0.93, "ωB97M-V": 1.19}, "log10_rate_constant_per_second": {"r²SCAN+rVV10": [0.0, 2.0, 3.3, 4.3], "rev-vdW-DF2": [-0.2, 1.8, 3.1, 4.1], "optB88-vdW": [-1.0, 1.2, 2.6, 3.7], "HSE06-D3(BJ)": [-0.8, 1.4, 2.8, 3.8], "ωB97M-V": [-3.9, -1.2, 0.7, 2.0], "spread": [3.9, 3.2, 2.6, 2.3]}}, "log10_reverse_rate_constant_per_second": {"r²SCAN+rVV10": [10.7, 11.1, 11.4, 11.6], "rev-vdW-DF2": [10.9, 11.3, 11.6, 11.8], "optB88-vdW": [10.4, 10.8, 11.2, 11.4], "HSE06-D3(BJ)": [9.7, 10.3, 10.7, 11.0], "ωB97M-V": [9.1, 9.8, 10.3, 10.7], "spread": [1.8, 1.5, 1.3, 1.1]}, "desorption_of_its_by_product": {"log10_rate_constant_per_second": {"r²SCAN+rVV10": ["at once", "at once", "at once", "at once"], "rev-vdW-DF2": ["at once", "at once", "at once", "at once"], "optB88-vdW": [12.3, "at once", "at once", "at once"], "HSE06-D3(BJ)": ["at once", "at once", "at once", "at once"], "ωB97M-V": ["at once", "at once", "at once", "at once"]}}, "log10_chance_that_a_colliding_molecule_reacts_before_it_leaves": {"r²SCAN+rVV10": [-13.0, -11.0, -9.7, -8.7], "rev-vdW-DF2": [-13.3, -11.3, -9.9, -8.9], "optB88-vdW": [-13.8, -11.6, -10.2, -9.1], "HSE06-D3(BJ)": [-13.6, -11.5, -10.1, -9.0], "ωB97M-V": [-16.7, -14.0, -12.2, -10.9], "spread": [3.7, 3.0, 2.5, 2.2]}, "log10_rate_per_site_per_second_if_it_were_the_only_reaction": {"r²SCAN+rVV10": [-7.8, -5.8, -4.5, -3.6], "rev-vdW-DF2": [-8.1, -6.1, -4.7, -3.7], "optB88-vdW": [-8.5, -6.4, -5.0, -4.0], "HSE06-D3(BJ)": [-8.4, -6.3, -4.9, -3.9], "ωB97M-V": [-11.5, -8.8, -7.0, -5.7], "spread": [3.7, 3.0, 2.5, 2.1]}}, {"equation": "Mo(PhEt)(PhEt·H)* + H₂ → MoH(PhEt)(PhEt·H)* + H*, with that H on an atom that held the fragment, and then MoC₁₆H₂₂ leaves to the gas", "vibrations": "calculated and estimated", "over_its_transition_state_from_the_bound_molecule": {"log10_prefactor_per_second_at_250_C": 10.4, "log10_rate_constant_per_second": {"r²SCAN+rVV10": [-2.4, 0.1, 1.7, 2.9], "rev-vdW-DF2": [-2.6, -0.1, 1.6, 2.8], "optB88-vdW": [-3.2, -0.6, 1.2, 2.5], "HSE06-D3(BJ)": [-2.6, -0.1, 1.6, 2.8], "ωB97M-V": [-5.8, -2.7, -0.6, 0.9], "spread": [3.4, 2.8, 2.3, 2.0]}}, "log10_rate_per_site_per_second_if_it_were_the_only_reaction": {"r²SCAN+rVV10": [-10.2, -7.8, -6.1, -4.9], "rev-vdW-DF2": [-10.4, -7.9, -6.2, -5.0], "optB88-vdW": [-10.7, -8.2, -6.5, -5.2], "HSE06-D3(BJ)": [-10.3, -7.8, -6.1, -4.9], "ωB97M-V": [-13.4, -10.4, -8.3, -6.8], "spread": [3.2, 2.6, 2.2, 1.9]}}, {"equation": "Mo(PhEt)(PhEt·H)* + H₂ → Mo(PhEt·H)(H₂)* + PhEt, with the co-reactant's H–H bond parted", "note": "An approximate top stands in for its transition state, so its rate is rough.", "vibrations": "calculated and estimated", "over_its_transition_state_from_the_bound_molecule": {"log10_prefactor_per_second_at_250_C": 11.3, "log10_rate_constant_per_second": {"r²SCAN+rVV10": [-1.6, 0.9, 2.5, 3.7], "rev-vdW-DF2": [-3.7, -0.8, 1.1, 2.5], "optB88-vdW": [-2.1, 0.5, 2.2, 3.5], "HSE06-D3(BJ)": [-0.4, 1.8, 3.4, 4.5], "spread": [3.3, 2.6, 2.3, 2.0]}}, "log10_rate_per_site_per_second_if_it_were_the_only_reaction": {"r²SCAN+rVV10": [-9.4, -7.0, -5.3, -4.1], "rev-vdW-DF2": [-11.5, -8.7, -6.7, -5.3], "optB88-vdW": [-9.6, -7.1, -5.4, -4.2], "HSE06-D3(BJ)": [-8.0, -5.8, -4.4, -3.3], "spread": [3.5, 2.9, 2.3, 2.0]}}]}, "run_times": ["r²SCAN+rVV10 relaxation, with the learned potential PET-MAD choosing the steps, 20 runs (109 to 148 atoms): 40 to 1,811 s each on 16 vCPUs (AMD EPYC, Intel Xeon).", "r²SCAN+rVV10 single point, with a search for lower electronic states, 38 runs (109 to 148 atoms): 82 to 1,041 s each on 16 vCPUs (AMD EPYC, Intel Xeon).", "r²SCAN+rVV10 relaxation of a molecule in the DFT code, with the learned potential PET-MAD choosing the steps, 4 runs (2 to 20 atoms): 13 to 99 s each on 8 vCPUs (AMD EPYC, Intel Xeon).", "r²SCAN+rVV10 single point of a molecule in the DFT code, with a search for lower electronic states, 4 runs (2 to 20 atoms): 18 to 161 s each on 8 vCPUs (AMD EPYC, Intel Xeon).", "search for the step's paths with the learned potential PET-MAD and D3(BJ), 3 runs (148 atoms): 5,325 to 11,154 s each on 16 vCPUs (AMD EPYC).", "first guesses at the step's saddles with the learned potential PET-MAD and D3(BJ), 3 runs (148 atoms): 517 to 1,015 s each on 16 vCPUs (AMD EPYC, Intel Xeon).", "searches for saddles and their ends with a learned potential, and not DFT, 9 runs (148 atoms): 8 to 405 s each on one shared H100.", "turning groups about their bonds, with no energies, 3 runs: 4 to 5 s each on 4 vCPUs (AMD EPYC).", "checks of the proposed structures with the learned potential PET-MAD and D3(BJ), 3 runs (148 atoms): 607 to 1,958 s each on 8 vCPUs (Intel Xeon).", "r²SCAN+rVV10 search for saddles and their ends in the DFT code, with the learned potential PET-MAD choosing the steps, 4 runs (148 atoms): 1,112 to 46,324 s each on 32 vCPUs (AMD EPYC, Intel Xeon).", "rev-vdW-DF2 single point, with a search for lower electronic states, 7 runs (109 to 148 atoms): 35 to 314 s each on 16 vCPUs (AMD EPYC, Intel Xeon).", "optB88-vdW single point, with a search for lower electronic states, 7 runs (109 to 148 atoms): 37 to 277 s each on 16 vCPUs (AMD EPYC, Intel Xeon).", "HSE06-D3(BJ) single point, with a search for lower electronic states, 7 runs (109 to 148 atoms): 203 to 2,183 s each on 16 vCPUs (AMD EPYC, Intel Xeon).", "ωB97M-V single point, with a search for lower electronic states, 5 runs (109 to 148 atoms): 625 to 4,149 s each on 16 vCPUs (AMD EPYC, Intel Xeon).", "anneals by molecular dynamics, and relaxations with a learned potential, and not DFT, 4 runs (128 to 148 atoms): 13 to 70 s each on one shared H100.", "rev-vdW-DF2 single point of a molecule in the DFT code, with a search for lower electronic states, 4 runs (2 to 20 atoms): 10 to 50 s each on 8 vCPUs (AMD EPYC, Intel Xeon).", "optB88-vdW single point of a molecule in the DFT code, with a search for lower electronic states, 4 runs (2 to 20 atoms): 10 to 49 s each on 8 vCPUs (AMD EPYC, Intel Xeon).", "HSE06-D3(BJ) single point of a molecule in the DFT code, with a search for lower electronic states, 3 runs (2 to 18 atoms): 9 to 71 s each on 8 vCPUs (AMD EPYC, Intel Xeon).", "ωB97M-V single point of a molecule in the DFT code, with a search for lower electronic states, 3 runs (2 to 18 atoms): 25 to 173 s each on 8 vCPUs (AMD EPYC, Intel Xeon).", "rev-vdW-DF2 single points on 4 structures in the DFT code, with a search for lower electronic states, 2 runs (148 atoms): 275 to 290 s each on 16 vCPUs (Intel Xeon).", "optB88-vdW single points on 4 structures in the DFT code, with a search for lower electronic states, 2 runs (148 atoms): 267 to 471 s each on 16 vCPUs (AMD EPYC, Intel Xeon).", "HSE06-D3(BJ) single points on 4 structures in the DFT code, with a search for lower electronic states, 2 runs (148 atoms): 1,352 to 1,687 s each on 16 vCPUs (AMD EPYC, Intel Xeon).", "ωB97M-V single points on 4 structures in the DFT code, with a search for lower electronic states, 2 runs (148 atoms): 3,246 to 11,100 s each on 16 vCPUs (AMD EPYC, Intel Xeon).", "HSE06-D3(BJ) single point of a molecule in the DFT code, with a search for lower electronic states, 2 runs (20 to 39 atoms): 38 to 57 s each on 16 vCPUs (AMD EPYC, Intel Xeon).", "ωB97M-V single point of a molecule in the DFT code, with a search for lower electronic states, 2 runs (20 to 39 atoms): 81 to 284 s each on 16 vCPUs (AMD EPYC).", "rev-vdW-DF2 single points on 5 structures in the DFT code, with a search for lower electronic states (148 atoms): 642 s on 16 vCPUs (Intel Xeon).", "optB88-vdW single points on 5 structures in the DFT code, with a search for lower electronic states (148 atoms): 231 s on 16 vCPUs (AMD EPYC).", "HSE06-D3(BJ) single points on 5 structures in the DFT code, with a search for lower electronic states (148 atoms): 2,567 s on 16 vCPUs (Intel Xeon).", "ωB97M-V single points on 5 structures in the DFT code, with a search for lower electronic states (148 atoms): 10,087 s on 16 vCPUs (Intel Xeon).", "r²SCAN+rVV10 search for saddles and their ends in the DFT code, with the learned potential PET-MAD choosing the steps, 2 runs (148 atoms): 1,057 to 2,195 s each on 16 vCPUs (AMD EPYC, Intel Xeon).", "search for the lowest product with the learned potential PET-MAD and D3(BJ) (148 atoms): 824 s on 16 vCPUs (AMD EPYC).", "r²SCAN+rVV10 search near a path's top in the DFT code, with the learned potential PET-MAD choosing the steps (148 atoms): 206 s on 16 vCPUs (AMD EPYC).", "r²SCAN+rVV10 force constants by finite differences in the DFT code, 17 runs (39 to 148 atoms): 107 to 2,347 s each on 16 vCPUs (AMD EPYC, Intel Xeon).", "r²SCAN+rVV10 force constants by finite differences in the DFT code, 2 runs (2 to 20 atoms): 25 to 663 s each on 8 vCPUs (AMD EPYC).", "r²SCAN+rVV10 relaxation of a molecule in the DFT code, with the learned potential PET-MAD choosing the steps (39 atoms): 415 s on 16 vCPUs (AMD EPYC).", "r²SCAN+rVV10 single point of a molecule in the DFT code, with a search for lower electronic states (39 atoms): 62 s on 16 vCPUs (AMD EPYC).", "rev-vdW-DF2 single point of a molecule in the DFT code, with a search for lower electronic states (39 atoms): 27 s on 16 vCPUs (AMD EPYC).", "optB88-vdW single point of a molecule in the DFT code, with a search for lower electronic states (39 atoms): 26 s on 16 vCPUs (AMD EPYC)."]}